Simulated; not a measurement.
{"formula": "TbBO3", "space_group": "Ama2", "property": "refractive index and optical absorption", "method": {"name": "r²SCAN by independent particles, moved to HSE06's gap, without excitons, local fields, phonons or spin–orbit coupling", "program": "our DFT code", "known_error": "We have no test with 4f electrons held in the core, and in our tests on 54 other crystals with direct gaps over 1.2 eV, it missed the refractive index measured below the gap by 3% on average."}, "notes": ["The 4f electrons of Tb are held in the core, so every transition from or to them is missing, and the real crystal can absorb light below these onsets.", "The onsets share the error of HSE06's gap. In our tests on 19 crystals other than halides to which it gave over 6 eV, HSE06 missed the measured gap, mostly an edge of absorption, by 0.65 eV on average, and was usually too narrow.", "Coordinates of k are in the reciprocal axes of the conventional cell.", "The remaining notes are on the crystal's structure and ground state.", "Tb is calculated as trivalent, with its 4f electrons held in the core, so their moment and levels are left out. Its PAW file is pslibrary's, regenerated with an added f projector that was set by agreement with VASP.", "Tb's filled 4f level can really lie above the anions' bands, and narrow the gap greatly.", "The gap in r²SCAN is usually too narrow, unless a real 4f level lies inside it."], "caution": "The crystal's structure or ground state is in some doubt; see the notes after the results.", "structure": {"cell": {"a": 8.525, "b": 6.473, "c": 4.331}, "sites": [["Tb", "4a", 0, 0, 0], ["B", "4b", 0.25, 0.1372, 0.4359], ["O", "4b", 0.25, 0.0736, 0.1354], ["O", "8c", 0.1045, 0.1699, 0.5688]], "relaxed_in": "r²SCAN", "starting_structure": "a calculated one from the Materials Project"}, "values": {"refractive_index_at_long_wavelengths": 1.76, "electronic_permittivity": 3.11, "refractive_index_at_589_nm": 1.78, "refractive_index_at_589_nm_by_polarisation": {"along a": 1.84, "along b": 1.74, "along c": 1.77}, "birefringence_at_long_wavelengths": 0.088, "birefringence_at_589_nm": 0.092, "abbe_number": 60, "onset_of_direct_absorption_at_1_per_μm_eV": 7.03, "onset_above_band_gap_eV": 0.79, "onset_of_direct_absorption_at_10_per_μm_eV": 7.57, "direct_absorption_at_589_nm_per_μm": 0, "efficiency_of_an_ideal_solar_cell_0.5_μm_thick_by_direct_absorption_percent": 0.0}, "ground_state": {"method": "r²SCAN", "program": "our DFT code", "energy_above_hull_meV_per_atom": 90, "magnetic_order_without_4f_moments": "none"}, "notes_on_the_results": {"notes": ["Every transition is moved up by 1.21 eV, which makes the least direct gap 6.90 eV, as in HSE06. The band gap in HSE06 is 6.24 eV, and without phonons nothing is absorbed between the two.", "The transition across r²SCAN's least direct gap, at a point near k = (0, 0.06, 0.54), is forbidden or nearly so: its Kane energy 2|p|²/m is under 0.01 eV. The first transition at that point whose mean Kane energy is 1 eV or more lies 1.65 eV higher.", "The polarisations' onsets lie close together: their spread, from where one reaches 1 per μm to where all do, is 0.08 eV.", "Up to 14 eV, the mean ε₂, smoothed by 0.1 eV, has peaks of 4.5 at 9.2 eV, 4.3 at 10.7 eV, 3.8 at 11.8 eV and 3.8 at 13.1 eV.", "The remaining notes are on the crystal's structure and ground state.", "The crystal lies 90 meV per atom above another structure of this formula, one built by analogy with a form of GdBO₃, in space group C2/c."]}, "run_times": {"this_property": ["Our DFT code, HSE06 single point with band energies (10 atoms, 63 k-points, bands at 7 k-points): 33 s on 16 vCPUs (AMD EPYC).", "Our DFT code, r²SCAN single point with independent-particle optics (10 atoms, 192 k-points, 48-point k-mesh for the optics, 72 bands, k·p interpolation between the k-points): 44 s on 4 vCPUs (Intel Xeon).", "Our DFT code, r²SCAN single point with independent-particle optics (10 atoms, 192 k-points, 1 k-point for the optics, 30 empty bands): 22 s on 4 vCPUs (Intel Xeon).", "Together these used 13 vCPU-minutes."]}}